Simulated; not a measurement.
{"formula": "Ba3GeN", "space_group": "C2/m", "property": "refractive index and optical absorption", "method": {"name": "r²SCAN+rVV10 by independent particles, moved to HSE06's gap, without excitons, local fields, phonons or spin–orbit coupling", "program": "dft", "known_error": "In our tests on 54 crystals with direct gaps over 1.2 eV, it missed the refractive index measured below the gap by 3% on average, while Abbe numbers were about a quarter too high, and absorption near the edge was often only half the measured."}, "notes": ["Coordinates of k are in the reciprocal axes of the conventional cell."], "caution": "The crystal's structure or ground state is in some doubt; see the notes after the results.", "values": {"refractive_index_at_long_wavelengths": 3.73, "electronic_permittivity": 13.9, "refractive_index_at_589_nm": 3.38, "refractive_index_at_589_nm_by_polarisation": {"perpendicular to the bc plane": 3.13, "along c": 3.35, "along b": 3.64}, "birefringence_at_long_wavelengths": 0.378, "birefringence_at_589_nm": 0.517, "abbe_number": null, "onset_of_direct_absorption_at_1_per_μm_eV": 0.63, "onset_above_band_gap_eV": 0.24, "onset_of_direct_absorption_at_10_per_μm_eV": 1.0, "direct_absorption_at_589_nm_per_μm": 30, "efficiency_of_an_ideal_solar_cell_0.5_μm_thick_by_direct_absorption_percent": 8.5}, "structure": {"cell": {"a": 7.248, "b": 12.422, "c": 7.729, "beta": 108.89}, "sites": [["Ba", "4i", 0.0616, 0, 0.7952], ["Ba", "8j", 0.1486, 0.2943, 0.7689], ["Ge", "4i", 0.3669, 0, 0.5761], ["N", "4g", 0, 0.1686, 0]], "relaxed_in": "r²SCAN+rVV10", "starting_structure": "a calculated one from the Alexandria database"}, "ground_state": {"method": "r²SCAN+rVV10", "program": "dft", "energy_above_hull_meV_per_atom": 72, "magnetic_order": "none"}, "notes_on_the_results": {"notes": ["Every transition is moved up by 0.17 eV, which makes the least direct gap 0.63 eV, as in HSE06. The band gap in HSE06 is 0.40 eV, and without phonons nothing is absorbed between the two.", "The transition across r²SCAN+rVV10's least direct gap, at a point near k = (0.4, 0.95, −0.37), is weak: its Kane energy 2|p|²/m is 0.66 eV, as a mean over polarisations. The first transition at that point whose mean Kane energy is 1 eV or more lies 0.49 eV higher.", "Some polarisation reaches 1 per μm at 0.63 eV, and at 0.85 eV all of them do, a spread of 0.22 eV. The first polarisation lies at 24° from c and the last at 40° from a, 88° apart.", "Up to 8 eV, the mean ε₂, smoothed by 0.1 eV, has peaks of 12 at 1.5 eV and 11 at 2.6 eV.", "Light of 589 nm lies above the direct gap, so the index there is the real part of a complex one, which we haven't tested and which can change fast with the wavelength. The mean index doesn't rise from 656 nm to 486, where it is 3.13 and 3.06, so it has no Abbe number.", "Sunlight (AM1.5G) offers 67.0 mA/cm² above the band gap of 0.40 eV, of which a film 500 nm thick on a mirror, with no reflection at its front, absorbs 61.2 by direct transitions. With only the radiative loss of a perfect absorber with that gap, a film's efficiency would be 8.5%.", "The onsets share the error of HSE06's gap. In our tests on 27 semiconductors to which it gave under 1 eV, HSE06 missed the measured gap by 0.2 eV on average.", "The remaining notes are on the crystal's structure and ground state.", "In r²SCAN+rVV10, a gap as narrow as this crystal's is often half the real one, or less."]}, "run_times": {"this_property": ["HSE06 single point with band energies, 3 runs (10 atoms, 48 k-points): from 27 s (bands at 17 k-points) to 33 s (bands at 7 k-points) on 16 vCPUs (AMD EPYC), summing to 88 s.", "r²SCAN+rVV10 single point with independent-particle optics (10 atoms, 96 k-points, 48-point k-mesh for the optics, 136 bands, k·p interpolation between the k-points): 70 s on 4 vCPUs (AMD EPYC).", "r²SCAN+rVV10 single point with independent-particle optics (10 atoms, 96 k-points, 1 k-point for the optics, 44 empty bands): 48 s on 4 vCPUs (AMD EPYC).", "Together these used 31 vCPU-minutes."]}}